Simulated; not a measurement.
{"formula": "YRh2Al2", "space_group": "P4/nmm", "property": "orbital make-up of the electronic states", "method": {"name": "r²SCAN, with Löwdin's projections of the states", "program": "our DFT code", "known_error": "In our tests on 61 crystals, our DFT code and VASP agreed within 0.05 eV on a centre and 1 point on a share nine times in ten, but another choice of orbitals often changes a share by 10 to 60% of itself, and typically moves a centre by 0.1 eV, or by 0.3 for an early metal's d and 0.7 for a metal's p."}, "notes": ["Our DFT code projects the states on free atoms' orbitals, made orthogonal by Löwdin's method, and our own script averages over energy, so counts and shares are approximate.", "A shell's centre is the mean energy of the middle 80% of its filled states, over all its element's atoms, and its marks are the means around their 10% and 90% points. Its count includes its share of the bonds, so a formally empty shell has one too.", "Energies are from the Fermi level, and states are counted down to −12 eV, or −17 for Y 4d and Al 3p. A shell may have gaps between its marks, so its centre is a mean and needn't be a level. Weight in a distant band can pull a mark far out, and the centre too.", "Densities of states are of both spins, and are converged to about 5%, except beside narrow peaks and in dips. Those at the Fermi level are averaged over about 0.1 eV, so beside a steep edge they take in its tail.", "The rest of the states lies in shells that aren't named, such as most elements' outer s, or in no orbital, as between the atoms. Most metals' empty p shells aren't projected on, so their neighbours' counts and shares take in part of that weight.", "The d shell of Y is wide enough to take in part of the neighbours' states, so its weight in the filled states and at the Fermi level can be too high."], "structure": {"origin_choice": 2, "cell": {"a": 4.237, "c": 9.86}, "sites": [["Y", "2c", 0.25, 0.25, 0.2375], ["Rh", "2a", 0.75, 0.25, 0], ["Rh", "2c", 0.25, 0.25, 0.6313], ["Al", "2b", 0.75, 0.25, 0.5], ["Al", "2c", 0.25, 0.25, 0.8787]], "relaxed_in": "r²SCAN", "starting_structure": "a calculated one from the Alexandria database"}, "values": {"filled_shells": {"Y 4d": {"electrons_per_atom": 1.8, "centre_eV": -2.7, "lower_mark_eV": -5.9, "upper_mark_eV": -0.3}, "Rh 4d": {"electrons_per_atom": 8.5, "centre_eV": -2.77, "lower_mark_eV": -4.4, "upper_mark_eV": -1.5}, "Al 3p": {"electrons_per_atom": 2.1, "centre_eV": -3.14, "lower_mark_eV": -5.8, "upper_mark_eV": -0.5}}, "states_at_the_fermi_level_per_eV_per_atom": 0.49, "mean_states_per_eV_per_atom_in_ranges_from_the_fermi_level": {"−1.5 to 0 eV": 0.45, "−0.3 to 0 eV": 0.49, "0 to 0.3 eV": 0.5, "0 to 1.5 eV": 0.56}, "shares_at_the_fermi_level_percent": {"Al 3p": 35, "Y 4d": 28, "Rh 4d": 26, "the rest": 11}, "states_at_the_fermi_level_per_eV_per_atom_of_its_element": {"Y 4d": 0.67, "Rh 4d": 0.32, "Al 3p": 0.43}}, "ground_state": {"method": "r²SCAN", "program": "our DFT code", "energy_above_hull_meV_per_atom": 69, "magnetic_order": "none"}, "notes_on_the_results": {"notes": ["Within 1.5 eV of the Fermi level the density of states, per eV and atom and averaged over about 0.1 eV, is highest (0.81) at −1.45 eV. Within 1.5 eV of the Fermi level it is lowest (0.28) at −1.00 eV."]}, "run_times": {"this_property": ["Our DFT code, r²SCAN single point with density of states (10 atoms, 324 k-points, 1,792-point k-mesh for the density of states): 12 s on 16 vCPUs (AMD EPYC)."]}}